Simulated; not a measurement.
{"formula": "CoIrAl2", "space_group": "P4/mmm", "property": "electric field gradients and quadrupole couplings", "method": {"name": "r²SCAN", "program": "dft", "known_error": "These runs use the DFT code's usual PAW data, as the ground state did."}, "notes": ["The gradients are for atoms at rest. Vzz is the tensor's principal value of largest size. A coupling is the size of eQVzz/h, for the isotope's tabulated quadrupole moment Q (Stone, IAEA, INDC(NDS)-0833, 2021).", "Spin–orbit coupling is left out, which can move the gradients at and beside Ir. In our tests it moved some heavy elements' by next to nothing, and Bi's in Bi₂Se₃ by over half.", "The gradients are those of the magnetic state, whose order, uneven filling of the orbitals or slight distortion can give a site a gradient or an asymmetry that the structure's symmetry forbids. Where it makes a site's atoms differ, the largest is given. An NQR line leaves out the hyperfine field of that order, which would split it.", "The remaining notes are on the crystal's structure and ground state.", "r²SCAN puts the magnetic metals Cr, Fe and Co too low in energy beside many of their compounds, so one that has been made can seem unstable, most of all where that element is among its competing phases.", "r²SCAN can give a metal moments that are too large, or that the real one lacks, and can choose the wrong order."], "caution": "Some of these results are doubtful; see the notes after them.", "values": {"sites": {"Co": {"Vzz_1e21_V_per_m2": 0.27, "asymmetry": 0.0, "isotope": "59Co", "quadrupole_coupling_size_MHz": 2.74, "highest_NQR_line_MHz": 0.587}, "Ir": {"Vzz_1e21_V_per_m2": -1.91, "asymmetry": 0.0, "Vzz_axis": "along c", "isotope": "191Ir", "quadrupole_coupling_size_MHz": 37.7, "highest_NQR_line_MHz": 18.8}, "Al": {"Vzz_1e21_V_per_m2": -0.11, "asymmetry": 0.0, "isotope": "27Al", "quadrupole_coupling_size_MHz": 0.381, "highest_NQR_line_MHz": 0.114}}}, "structure": {"cell": {"a": 2.932, "c": 5.785}, "sites": [["Co", "1a", 0, 0, 0], ["Ir", "1b", 0, 0, 0.5], ["Al", "2h", 0.5, 0.5, 0.2345]], "relaxed_in": "r²SCAN", "starting_structure": "a calculated one from the Open Quantum Materials Database"}, "ground_state": {"method": "r²SCAN", "program": "dft", "energy_above_hull_meV_per_atom": 20, "magnetic_order": "antiferromagnetic", "kind_of_order_is_decided_in_this_method": false}, "notes_on_the_results": {"notes": ["At Ir, a coarser mesh of k-points changes the gradient by 5%.", "By Löwdin's projections in the DFT code, Ir's d orbitals hold 8.19 electrons, and dxy + dx²−y² − (dxz + dyz)/2 − dz² is −0.03, with z along the axis of Vzz. These counts move charge from anions to cations, so they compare only between sites with like neighbours, and to about 0.03 electron. A positive imbalance makes Vzz more positive, but uneven p orbitals, which aren't counted, often outweigh it.", "The gradient at Ir is less sure than the known error says.", "At Co and Al, a coarser mesh of k-points may change the gradient by up to a quarter, or by 0.04 × 10²¹ V/m² where it is small.", "The remaining notes are on the crystal's structure and ground state.", "The crystal lies 20 meV per atom above another structure of this formula, one from the Materials Project in space group Fm-3m.", "The magnetic order is undecided, since the lowest states are too close to rank with confidence."]}, "run_times": {"this_property": ["r²SCAN single point with electric field gradients (8 atoms, 3,920 k-points, spin-polarised): 2.6 min on 4 vCPUs (Intel Xeon).", "r²SCAN single point with electric field gradients on a coarser k-mesh as a check (8 atoms, 1,800 k-points, spin-polarised): 2.1 min on 4 vCPUs (Intel Xeon).", "r²SCAN single point (8 atoms, 2,048 k-points, spin-polarised): 25 s on 16 vCPUs (AMD EPYC).", "Together these used 26 vCPU-minutes."]}}